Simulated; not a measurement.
{"material": "amorphous SiO₂/largely crystalline HfO₂ with an oxide layer of 75% Po and 25% La", "family": "dipole layers between amorphous silica and largely crystalline hafnia", "design": {"dopant": "La", "codopant": "Po", "share": 75}, "added_cations_1e14_per_cm2": {"La": 1.81, "Po": 5.44}, "method": "Learned potentials made this structure. NEP89 quenched the two films, and PET-MAD relaxed them, and then, with every mass set to 25 u, melted the middle of the stack at 5000 K, held it at 3200 K for 4.5 ps, cooled it to 1400 K in 9 ps and then to 100 K, and relaxed it. r²SCAN at 500 eV (PAW, Γ point, dipole correction) then relaxed it for up to 12 steps, towards 0.12 eV/Å. Atoms tagged 0 stayed where the potentials put them, and those tagged 2 moved as one body. The undoped stacks' and crystalline oxides' values were calculated beforehand in the DFT code, with the same PAW files. A threshold shift is the vacuum step of a blank, which is the same stack with a layer of HfO₂, less this stack's.", "check_against_measurements": "This method missed its check: for six elements, differences between mean shifts were 0.32 V off, where 0.25 was allowed and predicting no change gives 0.44. That supports a large change's direction, and not its size. The other quantities are unchecked. No measured shift was compared for Po.", "limits": "There is no silicon channel, gate metal or fixed charge, and the layer was put at the interface by hand. The potentials have no explicit long-range electrostatics. PET-MAD's energies favour large dipoles more than r²SCAN's do, so it probably exaggerates differences between layers. The slab's free faces can set its gap. The melt's height is fixed by an assumed volume for each oxide, which the added thickness mostly repeats.", "note": "This is one small glass. Its step scatters from glass to glass by 0.6 to 1.2 V, depending on the layer, so only the mean of many is a prediction. A state's shares are as the DFT code divides it among the atoms, and another division would give other shares.", "zero_of_the_shifts": "The blank only adds HfO₂ to HfO₂, which should shift nothing, yet its vacuum step lies 0.26 ± 0.05 V from that of the stack with no layer, for an unknown cause. So the zero of these shifts is unsure by about that much, and those from the blank were mostly more negative than the measured ones.", "threshold_shift_of_all_cells_V": {"mean": -0.697, "standard_error": 0.066, "cells": 127, "mean_from_the_stack_with_no_layer": -0.438}, "r2SCAN": {"vacuum_step_hafnia_less_silica_eV": -0.729, "slab_gap_eV": 2.243, "highest_filled_state_shares": {"Si": 0.01, "O": 0.9, "Hf": 0.02, "Po": 0.07, "La": 0.0}, "lowest_empty_state_shares": {"Si": 0.03, "O": 0.47, "Hf": 0.0, "Po": 0.49, "La": 0.01}, "threshold_shift_V": -0.798, "largest_force_left_eV_per_angstrom": 0.168, "dopants": {"La": {"effective_coordination_number": 5.29, "oxygen_bond_angstrom": 2.415, "share_of_its_oxygens_on_Si": 0.54, "share_of_its_oxygens_on_Hf": 0.54}, "Po": {"effective_coordination_number": 3.65, "oxygen_bond_angstrom": 2.079, "share_of_its_oxygens_on_Si": 0.43, "share_of_its_oxygens_on_Hf": 0.43}}, "Si_O_Si_bridges": 38, "oxygens_on_one_Si": 20, "O_O_bonds": 0}, "structure_from_the_learned_potentials": {"cell_angstrom": [10.5, 10.5, 30.0], "elements": "Si Si O O Si O Si O Si Si O O O O O O Si O O Si O O Si O O O O O Si O O O O Si O O Si Si O O Si O Si Si O O Si Si O O O O O O Si O O O O O O O Si O O Si O Si Si O O Si O O O Hf Hf O Hf Hf O Hf Hf O O O O O O Hf O O O O O O O O O Hf Hf O O O Hf Hf O O O Hf O O O O Hf O Hf O O Hf Hf O Hf Hf Hf Hf O O O O O Hf O Hf O O O O O Hf O O O Hf O O Po O La O La Po O O Po O O O Po O O O O O Po O Po", "tags": "10101111000111100010000110110000000110011110001110101001110001100001000111221222111212212211122122212112111212222121112212112121112222112121112211111111111111111111111", "positions_angstrom": [[10.165, 6.075, 13.908], [3.743, 7.962, 6.381], [8.272, 4.471, 11.773], [6.683, 7.696, 8.276], [9.701, 4.997, 11.202], [1.187, 7.834, 9.67], [1.17, 9.776, 16.898], [2.717, 5.638, 9.457], [7.82, 4.75, 7.434], [2.595, 2.684, 7.711], [5.491, 1.182, 6.548], [8.668, 1.902, 16.588], [5.217, 7.353, 12.971], [2.839, 10.067, 10.834], [5.306, 9.163, 10.812], [7.615, 5.301, 8.953], [2.109, 6.927, 8.691], [10.08, 1.79, 8.547], [6.361, 6.791, 10.719], [6.416, 6.373, 9.161], [4.412, 10.348, 8.51], [3.906, 3.559, 8.03], [4.159, 0.345, 6.973], [7.471, 8.578, 12.381], [8.8, 4.208, 19.055], [9.396, 4.462, 7.271], [3.526, 9.531, 13.35], [4.53, 1.257, 10.87], [6.806, 7.455, 6.665], [1.114, 6.364, 7.559], [6.284, 1.548, 9.044], [2.072, 2.208, 9.147], [2.573, 7.153, 5.529], [4.028, 4.717, 9.151], [5.128, 5.672, 8.498], [0.113, 4.017, 10.285], [10.021, 7.77, 9.777], [6.64, 1.864, 7.479], [7.368, 5.939, 6.409], [2.352, 3.491, 11.546], [10.276, 1.869, 16.445], [2.599, 3.719, 14.183], [6.072, 8.048, 11.744], [9.496, 8.738, 6.737], [3.752, 9.564, 6.081], [1.523, 3.654, 7.037], [2.432, 10.39, 12.472], [1.246, 2.873, 10.545], [4.717, 4.121, 10.449], [0.493, 5.216, 5.341], [10.081, 7.664, 13.812], [6.892, 3.44, 7.202], [8.672, 5.553, 14.383], [9.544, 8.254, 8.298], [1.056, 6.641, 5.967], [9.527, 6.378, 10.331], [9.655, 9.022, 10.717], [0.584, 1.547, 11.127], [3.296, 7.754, 7.946], [2.926, 1.389, 6.82], [8.011, 1.134, 7.081], [0.334, 2.328, 17.892], [3.174, 2.939, 12.847], [10.473, 7.84, 5.784], [5.292, 7.533, 6.049], [9.605, 1.288, 7.053], [10.063, 10.273, 6.671], [4.37, 10.321, 10.164], [0.107, 3.94, 6.333], [7.954, 8.522, 6.194], [10.096, 2.412, 5.945], [1.467, 4.105, 15.28], [6.818, 1.228, 12.533], [5.922, 2.23, 21.024], [1.95, 3.949, 22.842], [8.669, 0.448, 24.224], [8.488, 8.696, 17.819], [4.668, 7.453, 22.648], [3.423, 0.45, 24.233], [6.084, 2.199, 23.123], [2.125, 7.36, 18.966], [2.369, 5.515, 18.336], [6.963, 3.677, 19.961], [9.92, 3.952, 22.637], [1.158, 2.294, 21.054], [9.919, 0.45, 22.641], [4.719, 2.203, 24.6], [3.543, 9.666, 20.489], [4.668, 0.453, 22.645], [0.836, 5.7, 23.123], [5.035, 8.512, 15.657], [7.493, 9.701, 16.384], [8.674, 10.495, 14.013], [9.917, 7.451, 22.638], [1.949, 7.452, 22.843], [6.262, 2.592, 18.372], [9.967, 2.202, 24.597], [7.527, 9.201, 24.647], [7.526, 5.696, 24.652], [6.939, 0.956, 17.274], [6.083, 9.2, 23.125], [3.942, 6.327, 17.113], [3.372, 1.768, 20.139], [2.276, 2.2, 24.659], [1.833, 0.286, 20.112], [8.601, 0.049, 20.63], [1.178, 4.284, 19.507], [2.277, 9.2, 24.658], [6.316, 9.437, 21.016], [3.421, 7.45, 24.235], [7.198, 0.45, 22.832], [4.669, 3.957, 22.648], [1.948, 0.45, 22.845], [1.207, 9.075, 21.074], [0.836, 2.199, 23.127], [10.309, 0.577, 19.88], [6.669, 7.509, 20.275], [6.57, 5.565, 20.916], [9.968, 9.196, 24.598], [8.672, 7.446, 24.224], [2.74, 3.727, 20.733], [7.525, 2.197, 24.646], [4.989, 0.545, 20.257], [2.81, 7.693, 20.802], [0.835, 9.199, 23.126], [9.507, 9.231, 12.798], [7.199, 3.95, 22.833], [1.978, 10.333, 18.2], [8.01, 0.083, 18.775], [2.728, 1.38, 12.996], [7.195, 7.448, 22.84], [3.421, 3.95, 24.234], [9.967, 5.697, 24.594], [8.672, 3.947, 24.222], [2.502, 5.718, 21.178], [5.319, 0.069, 18.363], [4.718, 5.7, 24.609], [6.016, 1.476, 15.531], [2.275, 5.7, 24.654], [10.196, 2.77, 19.655], [3.802, 4.377, 19.106], [4.653, 7.388, 19.865], [4.72, 9.202, 24.604], [6.081, 5.697, 23.131], [0.941, 9.837, 12.635], [8.404, 2.188, 20.535], [6.058, 2.546, 11.013], [0.577, 0.523, 16.008], [0.696, 0.086, 9.543], [8.496, 8.434, 19.962], [4.856, 3.898, 16.866], [4.489, 8.272, 17.845], [0.773, 5.569, 14.979], [2.238, 8.887, 16.004], [3.499, 7.914, 14.564], [6.5, 7.891, 18.262], [8.852, 6.729, 17.31], [0.093, 5.417, 12.497], [6.627, 0.029, 14.142], [10.378, 8.952, 17.379], [6.397, 4.732, 15.28], [4.776, 3.179, 12.836], [2.273, 4.314, 16.668], [0.254, 3.047, 15.393], [6.883, 5.259, 13.383], [6.547, 5.059, 18.122], [8.257, 4.88, 17.067]]}, "structure_after_r2SCAN": {"cell_angstrom": [10.5, 10.5, 30.0], "elements": "Si Si O O Si O Si O Si Si O O O O O O Si O O Si O O Si O O O O O Si O O O O Si O O Si Si O O Si O Si Si O O Si Si O O O O O O Si O O O O O O O Si O O Si O Si Si O O Si O O O Hf Hf O Hf Hf O Hf Hf O O O O O O Hf O O O O O O O O O Hf Hf O O O Hf Hf O O O Hf O O O O Hf O Hf O O Hf Hf O Hf Hf Hf Hf O O O O O Hf O Hf O O O O O Hf O O O Hf O O Po O La O La Po O O Po O O O Po O O O O O Po O Po", "tags": "10101111000111100010000110110000000110011110001110101001110001100001000111221222111212212211122122212112111212222121112212112121112222112121112211111111111111111111111", "positions_angstrom": [[10.165, 6.089, 13.841], [3.743, 7.962, 6.381], [8.274, 4.446, 11.668], [6.683, 7.696, 8.276], [9.706, 4.979, 11.145], [1.209, 7.846, 9.668], [1.308, 9.666, 16.67], [2.714, 5.636, 9.452], [7.82, 4.75, 7.434], [2.595, 2.684, 7.711], [5.491, 1.182, 6.548], [8.844, 1.73, 16.362], [5.477, 7.261, 12.968], [2.901, 10.06, 10.805], [5.378, 9.175, 10.822], [7.615, 5.301, 8.953], [2.109, 6.927, 8.691], [10.08, 1.79, 8.547], [6.435, 6.794, 10.705], [6.416, 6.373, 9.161], [4.412, 10.348, 8.51], [3.906, 3.559, 8.03], [4.159, 0.345, 6.973], [7.595, 8.627, 12.313], [9.023, 4.011, 18.827], [9.396, 4.462, 7.271], [3.634, 9.405, 13.247], [4.573, 1.272, 10.854], [6.806, 7.455, 6.665], [1.114, 6.364, 7.559], [6.284, 1.548, 9.044], [2.072, 2.208, 9.147], [2.573, 7.153, 5.529], [4.028, 4.717, 9.151], [5.128, 5.672, 8.498], [0.159, 4.01, 10.258], [10.045, 7.771, 9.764], [6.64, 1.864, 7.479], [7.368, 5.939, 6.409], [2.407, 3.441, 11.526], [10.445, 1.73, 16.199], [2.708, 3.749, 14.113], [6.208, 8.065, 11.708], [9.496, 8.738, 6.737], [3.752, 9.564, 6.081], [1.523, 3.654, 7.037], [2.548, 10.349, 12.454], [1.269, 2.859, 10.544], [4.743, 4.154, 10.446], [0.493, 5.216, 5.341], [10.193, 7.684, 13.784], [6.892, 3.44, 7.202], [8.617, 5.683, 14.228], [9.544, 8.254, 8.298], [1.056, 6.641, 5.967], [9.548, 6.372, 10.281], [9.716, 9.03, 10.704], [0.606, 1.538, 11.134], [3.296, 7.754, 7.946], [2.926, 1.389, 6.82], [8.011, 1.134, 7.081], [0.524, 2.146, 17.648], [3.268, 2.908, 12.81], [10.473, 7.84, 5.784], [5.292, 7.533, 6.049], [9.605, 1.288, 7.053], [10.063, 10.273, 6.671], [4.428, 10.33, 10.16], [0.107, 3.94, 6.333], [7.954, 8.522, 6.194], [10.096, 2.412, 5.945], [1.52, 4.077, 15.176], [6.922, 1.231, 12.364], [6.146, 1.973, 20.768], [2.164, 3.677, 22.584], [8.884, 0.176, 23.966], [8.62, 8.546, 17.585], [4.883, 7.181, 22.39], [3.637, 0.178, 23.975], [6.298, 1.927, 22.865], [2.344, 7.247, 18.759], [2.588, 5.364, 18.271], [7.19, 3.449, 19.776], [10.135, 3.68, 22.38], [1.388, 2.004, 20.804], [10.134, 0.178, 22.384], [4.933, 1.931, 24.342], [3.771, 9.403, 20.15], [4.883, 0.181, 22.388], [1.051, 5.428, 22.866], [5.086, 8.466, 15.523], [7.624, 9.564, 16.145], [8.789, 10.598, 13.88], [10.132, 7.179, 22.381], [2.164, 7.18, 22.586], [6.509, 2.468, 18.13], [10.182, 1.93, 24.34], [7.742, 8.929, 24.39], [7.741, 5.424, 24.395], [7.123, 0.81, 17.07], [6.298, 8.928, 22.868], [4.097, 6.172, 16.942], [3.602, 1.502, 19.918], [2.491, 1.928, 24.401], [2.035, 0.049, 19.87], [8.832, -0.182, 20.408], [1.386, 4.032, 19.34], [2.492, 8.928, 24.4], [6.488, 9.154, 20.762], [3.636, 7.178, 23.977], [7.413, 0.178, 22.574], [4.883, 3.685, 22.39], [2.163, 0.178, 22.587], [1.432, 8.841, 20.832], [1.051, 1.927, 22.869], [10.517, 0.344, 19.614], [6.875, 7.246, 20.003], [6.793, 5.317, 20.704], [10.183, 8.924, 24.34], [8.887, 7.174, 23.967], [2.979, 3.427, 20.505], [7.74, 1.925, 24.389], [5.22, 0.286, 20.021], [3.055, 7.478, 20.6], [1.05, 8.927, 22.869], [9.634, 9.25, 12.77], [7.414, 3.678, 22.575], [2.199, 10.177, 17.928], [8.148, -0.076, 18.581], [2.867, 1.333, 13.005], [7.41, 7.176, 22.582], [3.636, 3.678, 23.976], [10.182, 5.425, 24.337], [8.886, 3.675, 23.965], [2.787, 5.477, 20.796], [5.481, -0.11, 18.102], [4.933, 5.428, 24.352], [6.159, 1.456, 15.364], [2.49, 5.428, 24.396], [10.415, 2.549, 19.428], [4.022, 4.082, 18.875], [4.87, 7.108, 19.624], [4.935, 8.93, 24.346], [6.296, 5.425, 22.873], [1.049, 9.834, 12.614], [8.639, 1.975, 20.328], [6.098, 2.56, 10.959], [0.777, 0.409, 15.734], [0.725, 0.09, 9.534], [8.693, 8.248, 19.721], [4.99, 3.752, 16.704], [4.642, 8.112, 17.691], [0.748, 5.503, 14.899], [2.267, 8.681, 15.766], [3.581, 7.806, 14.469], [6.668, 7.748, 18.021], [9.05, 6.568, 17.177], [0.092, 5.428, 12.433], [6.766, 0.043, 13.983], [10.492, 8.905, 17.161], [6.394, 4.739, 15.121], [4.869, 3.179, 12.795], [2.286, 4.263, 16.579], [0.369, 2.947, 15.172], [6.84, 5.272, 13.265], [6.738, 4.957, 18.002], [8.412, 4.743, 16.946]]}, "run_times": ["melt and quench of 2 cells with the learned potential PET-MAD, 64 runs (167 atoms): 2,121 to 5,614 s each on 4 vCPUs (AMD EPYC, Intel Xeon).", "r²SCAN relaxation, 128 runs (167 atoms): 525 to 2,650 s each on 16 vCPUs (AMD EPYC, Intel Xeon).", "HSE06 single point, 4 runs (167 atoms): 605 to 1,013 s each on 16 vCPUs (AMD EPYC)."]}